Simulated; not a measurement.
{"formula": "PbOs(PO4)2", "space_group": "C2/m", "property": "orbital make-up of the electronic states", "method": {"name": "r²SCAN, with Löwdin's projections of the states", "program": "our DFT code", "known_error": "In our tests on 61 crystals, our DFT code and VASP agreed within 0.05 eV on a centre and 1 point on a share nine times in ten, but another choice of orbitals often changes a share by 10 to 60% of itself, and typically moves a centre by 0.1 eV, or by 0.3 for an early metal's d and 0.7 for a metal's p."}, "notes": ["Our DFT code projects the states on free atoms' orbitals, made orthogonal by Löwdin's method, and our own script averages over energy, so counts and shares are approximate.", "A shell's centre is the mean energy of the middle 80% of its filled states, over all its element's atoms, and its marks are the means around their 10% and 90% points. Its count includes its share of the bonds, so a formally empty shell has one too.", "What a shell has below the lowest energy that is counted, as in the 2s bands of N, O and F, is left out, so its count can be short.", "Energies are from the valence-band top, and states are counted down to −12 eV, or −17 for Pb 6s. A shell may have gaps between its marks, so its centre is a mean and needn't be a level. Weight in a distant band can pull a mark far out, and the centre too.", "The shares of the highest filled and the lowest empty state are means over any states that are degenerate with them. Those within 0.3 eV can differ, since a flatter band nearby can outweigh that state.", "The rest of the states lies in shells that aren't named, such as most elements' outer s, or in no orbital, as between the atoms. Most metals' empty p shells aren't projected on, so their neighbours' counts and shares take in part of that weight.", "These states are calculated without spin–orbit coupling, which would split Os 5d and Pb 6p.", "The remaining notes are on the crystal's structure and ground state.", "The magnetic orders were compared without spin–orbit coupling, which is strong on Os, and can change which is lowest.", "r²SCAN can choose the wrong magnetic order, or give one to a crystal that really has none."], "caution": "The crystal's structure or ground state is in some doubt; see the notes after the results.", "structure": {"cell": {"a": 8.039, "b": 5.218, "c": 7.553, "beta": 93.85}, "sites": [["Pb", "2a", 0, 0, 0], ["Os", "2c", 0, 0, 0.5], ["P", "4i", 0.3677, 0, 0.7128], ["O", "4i", 0.2408, 0, 0.5511], ["O", "4i", 0.3022, 0, 0.895], ["O", "8j", 0.0217, 0.2561, 0.303]], "relaxed_in": "r²SCAN", "starting_structure": "a calculated one from the Alexandria database"}, "values": {"filled_shells": {"Pb 6s": {"electrons_per_atom": 2.0, "centre_eV": -6.92, "lower_mark_eV": -9.2, "upper_mark_eV": -2.9}, "Pb 6p": {"electrons_per_atom": 0.7, "centre_eV": -5.46, "lower_mark_eV": -8.2, "upper_mark_eV": -2.6}, "Os 5d": {"electrons_per_atom": 5.7, "centre_eV": -3.8, "lower_mark_eV": -9.2, "upper_mark_eV": -0.4}, "P 3p": {"electrons_per_atom": 1.0, "centre_eV": -7.32, "lower_mark_eV": -9.3, "upper_mark_eV": -4.1}, "O 2p": {"electrons_per_atom": 5.0, "centre_eV": -5.21, "lower_mark_eV": -9.0, "upper_mark_eV": -2.7}}, "shares_within_0.3_eV_of_the_valence_band_top_percent": {"Os 5d": 70, "O 2p": 23, "Pb 6p": 1, "Pb 6s": 1, "P 3p": 1, "the rest": 3}, "shares_within_0.3_eV_of_the_conduction_band_bottom_percent": {"Os 5d": 72, "O 2p": 23, "P 3p": 2, "Pb 6p": 1, "the rest": 3}, "shares_of_the_highest_filled_state_percent": {"Os 5d": 68, "O 2p": 27, "Pb 6s": 2, "P 3p": 1, "the rest": 3}, "shares_of_the_lowest_empty_state_percent": {"Os 5d": 74, "O 2p": 18, "Pb 6p": 3, "P 3p": 2, "the rest": 4}}, "ground_state": {"method": "r²SCAN", "program": "our DFT code", "energy_above_hull_meV_per_atom": 17, "magnetic_order": "antiferromagnetic"}, "notes_on_the_results": {"notes": ["The remaining notes are on the crystal's structure and ground state.", "Without a U, the gap in r²SCAN of a compound with moments on an open d shell can be several times too narrow."]}, "run_times": {"this_property": ["Our DFT code, r²SCAN single point with density of states (24 atoms, 96 k-points, 672-point k-mesh for the density of states, spin-polarised): 3.6 min on 16 vCPUs (Intel Xeon)."]}}